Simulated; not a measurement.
{"series": "A free film of tetragonal (P4₂/nmc) HfO2 with (110) faces, 6 layers of cations thick, at its crystal's own lattice, with both faces ended alike", "what_changes": "the ending", "about": "These values are gathered from the members' own records, and the series may have further members that aren't given here. A pair of members is compared in the methods that have both. The methods disagree on it if two put it in opposite orders, each by more than any stated margin, and it's otherwise too close to tell if one is within that margin. Signs are counted likewise. A percentage is null where the mean size is within the margin. Agreement between methods doesn't show that they're right.", "quantities": [{"quantity": "the film's gap, in eV", "methods_and_checks": [{"for": ["bare"], "about": "Single points, in VASP unless another code is named, on r²SCAN+rVV10 structures that the learned potential PET-MAD searched, at 0 K with static nuclei. One-shot HSE06 is HSE06's energy and levels on r²SCAN+rVV10's orbitals, without self-consistency. The crystals' ionisation energies in HSE06, one-shot or self-consistent, against 9 from photoemission on oxides and GaN: 7% off on average (our mark is 10%), and 3 are too large in size; the changes between them are 71% off (mark 50%), and 24 of 27 go the right way. This missed our marks. A search with twice the effort, from another seed, found a lower form, by over 0.02 J/m², in 0 of 40 bare films that keep their phase. The largest gain was 0.00 J/m², or 0% of their mean surface energy. The records give the forms so found, but a film with no such start may have missed as much. One-shot gaps are wider than self-consistent ones by 10% in TiO2, 32% in CeO2, and within 5% of them in our other compounds that had both."}, {"for": ["1 × (H2O taken up) on each face", "2 × (H2O taken up) on each face", "3 × (H2O taken up) on each face", "4 × (H2O taken up) on each face", "1 × (HF taken up) on each face", "2 × (HF taken up) on each face", "1 × (HCl taken up) on each face", "2 × (HCl taken up) on each face", "1 × (NH3 taken up) on each face", "2 × (NH3 taken up) on each face", "1 × (O replaced by NH) on each face", "2 × (O replaced by NH) on each face"], "about": "Single points, in VASP unless another code is named, on r²SCAN+rVV10 structures that the learned potential PET-MAD searched, at 0 K with static nuclei. One-shot HSE06 is HSE06's energy and levels on r²SCAN+rVV10's orbitals, without self-consistency. The crystals' ionisation energies in HSE06, one-shot or self-consistent, against 9 from photoemission on oxides and GaN: 7% off on average (our mark is 10%), and 3 are too large in size; the changes between them are 71% off (mark 50%), and 24 of 27 go the right way. This missed our marks. A search with twice the effort, from another seed, found a lower form, by over 0.02 J/m², in 3 of 34 films with an ending or moved ions that keep their phase. The largest gain was 0.09 J/m², or 8% of their mean surface energy. The records give the forms so found, but a film with no such start may have missed as much. With hydrogen on the faces, the levels depend on which of several nearly tied arrangements is lowest. In 33 of our first 94 watered films with several forms, those within 0.1 eV of each other differed by over 0.5 eV in the vacuum's step, and by up to 1.9 eV, or 30% of an ionisation energy. One-shot gaps are wider than self-consistent ones by 10% in TiO2, 32% in CeO2, and within 5% of them in our other compounds that had both."}, {"for": ["1 × (O replaced by 2 F) on each face", "2 × (O replaced by 2 F) on each face", "1 × (O replaced by 2 Cl) on each face", "1 × (3 O replaced by 2 N) on each face", "1 × (O added as a peroxide) on each face", "2 × (O added as a peroxide) on each face"], "about": "Single points, in VASP unless another code is named, on r²SCAN+rVV10 structures that the learned potential PET-MAD searched, at 0 K with static nuclei. One-shot HSE06 is HSE06's energy and levels on r²SCAN+rVV10's orbitals, without self-consistency. The crystals' ionisation energies in HSE06, one-shot or self-consistent, against 9 from photoemission on oxides and GaN: 7% off on average (our mark is 10%), and 3 are too large in size; the changes between them are 71% off (mark 50%), and 24 of 27 go the right way. This missed our marks. A search with twice the effort, from another seed, found a lower form, by over 0.02 J/m², in 3 of 34 films with an ending or moved ions that keep their phase. The largest gain was 0.09 J/m², or 8% of their mean surface energy. The records give the forms so found, but a film with no such start may have missed as much. One-shot gaps are wider than self-consistent ones by 10% in TiO2, 32% in CeO2, and within 5% of them in our other compounds that had both."}], "members": [{"member": "bare", "note": "It keeps its phase only while its symmetry is held.", "r²SCAN+rVV10": 3.91, "one-shot HSE06": 5.18, "HSE06": 5.05}, {"member": "1 × (H2O taken up) on each face", "note": "A film that we count as having left this phase is 0.74 J/m² lower in r²SCAN+rVV10. Any faces with which it leaves its phase are passed over, so its faces needn't be those that it has at other thicknesses.", "r²SCAN+rVV10": 4.61, "one-shot HSE06": 5.85, "HSE06": 5.71}, {"member": "2 × (H2O taken up) on each face", "note": "A film that we count as having left this phase is 0.10 J/m² lower in r²SCAN+rVV10. Any faces with which it leaves its phase are passed over, so its faces needn't be those that it has at other thicknesses.", "r²SCAN+rVV10": 5.18, "one-shot HSE06": 6.03, "HSE06": 5.92}, {"member": "3 × (H2O taken up) on each face", "note": "Some of its molecules are on no cation, and its levels depend on how those are turned, so they aren't compared."}, {"member": "4 × (H2O taken up) on each face", "note": "Some of its molecules are on no cation, and its levels depend on how those are turned, so they aren't compared."}, {"member": "1 × (HF taken up) on each face", "note": "A film that we count as having left this phase is 0.78 J/m² lower in r²SCAN+rVV10. Any faces with which it leaves its phase are passed over, so its faces needn't be those that it has at other thicknesses.", "one-shot HSE06": 5.89, "HSE06": 5.75}, {"member": "2 × (HF taken up) on each face", "note": "A film that we count as having left this phase is 0.19 J/m² lower in r²SCAN+rVV10. Any faces with which it leaves its phase are passed over, so its faces needn't be those that it has at other thicknesses.", "r²SCAN+rVV10": 5.3, "one-shot HSE06": 6.52, "HSE06": 6.42}, {"member": "1 × (HCl taken up) on each face", "note": "It has left its phase, as it was cut, and its middle fits the monoclinic (P2₁/c) crystal."}, {"member": "2 × (HCl taken up) on each face", "note": "A film that we count as having left this phase is 0.44 J/m² lower in r²SCAN+rVV10. Any faces with which it leaves its phase are passed over, so its faces needn't be those that it has at other thicknesses.", "r²SCAN+rVV10": 4.34, "one-shot HSE06": 5.49, "HSE06": 5.3}, {"member": "1 × (NH3 taken up) on each face", "note": "A film that we count as having left this phase is 0.81 J/m² lower in r²SCAN+rVV10. Any faces with which it leaves its phase are passed over, so its faces needn't be those that it has at other thicknesses.", "r²SCAN+rVV10": 4.5, "one-shot HSE06": 5.63, "HSE06": 5.51}, {"member": "2 × (NH3 taken up) on each face", "note": "A film that we count as having left this phase is 0.89 J/m² lower in r²SCAN+rVV10. Any faces with which it leaves its phase are passed over, so its faces needn't be those that it has at other thicknesses.", "r²SCAN+rVV10": 4.11, "one-shot HSE06": 5.01, "HSE06": 4.8}, {"member": "1 × (O replaced by 2 F) on each face", "note": "A film that we count as having left this phase is 0.80 J/m² lower in r²SCAN+rVV10. Any faces with which it leaves its phase are passed over, so its faces needn't be those that it has at other thicknesses.", "r²SCAN+rVV10": 4.67, "one-shot HSE06": 5.94, "HSE06": 5.78}, {"member": "2 × (O replaced by 2 F) on each face", "note": "A film that we count as having left this phase is 0.28 J/m² lower in r²SCAN+rVV10. Any faces with which it leaves its phase are passed over, so its faces needn't be those that it has at other thicknesses.", "r²SCAN+rVV10": 5.08, "one-shot HSE06": 6.33, "HSE06": 6.22}, {"member": "1 × (O replaced by 2 Cl) on each face", "note": "It has left its phase, as it was cut, and its middle fits the monoclinic (P2₁/c) crystal."}, {"member": "1 × (O replaced by NH) on each face", "note": "It has left its phase, as it was cut, and its middle fits the monoclinic (P2₁/c) crystal.", "r²SCAN+rVV10": 3.36, "one-shot HSE06": 4.34, "HSE06": 4.25}, {"member": "2 × (O replaced by NH) on each face", "note": "A film that we count as having left this phase is 0.53 J/m² lower in r²SCAN+rVV10. Any faces with which it leaves its phase are passed over, so its faces needn't be those that it has at other thicknesses.", "r²SCAN+rVV10": 3.31, "one-shot HSE06": 4.33, "HSE06": 4.25}, {"member": "1 × (3 O replaced by 2 N) on each face", "note": "A film that we count as having left this phase is 0.35 J/m² lower in r²SCAN+rVV10. Any faces with which it leaves its phase are passed over, so its faces needn't be those that it has at other thicknesses.", "r²SCAN+rVV10": 3.33, "one-shot HSE06": 4.28, "HSE06": 4.22}, {"member": "1 × (O added as a peroxide) on each face", "note": "A film that we count as having left this phase is 0.59 J/m² lower in r²SCAN+rVV10. Any faces with which it leaves its phase are passed over, so its faces needn't be those that it has at other thicknesses.", "r²SCAN+rVV10": 4.43, "one-shot HSE06": 5.82, "HSE06": 5.67}, {"member": "2 × (O added as a peroxide) on each face", "note": "A film that we count as having left this phase is 0.17 J/m² lower in r²SCAN+rVV10. Any faces with which it leaves its phase are passed over, so its faces needn't be those that it has at other thicknesses.", "r²SCAN+rVV10": 3.47, "one-shot HSE06": 5.01, "HSE06": 4.93}]}, {"quantity": "the crystal's ionisation energy through the film's faces, as their mean, in eV", "methods_and_checks": [{"for": ["bare"], "about": "Single points, in VASP unless another code is named, on r²SCAN+rVV10 structures that the learned potential PET-MAD searched, at 0 K with static nuclei. One-shot HSE06 is HSE06's energy and levels on r²SCAN+rVV10's orbitals, without self-consistency. The crystals' ionisation energies in HSE06, one-shot or self-consistent, against 9 from photoemission on oxides and GaN: 7% off on average (our mark is 10%), and 3 are too large in size; the changes between them are 71% off (mark 50%), and 24 of 27 go the right way. This missed our marks. A search with twice the effort, from another seed, found a lower form, by over 0.02 J/m², in 0 of 40 bare films that keep their phase. The largest gain was 0.00 J/m², or 0% of their mean surface energy. The records give the forms so found, but a film with no such start may have missed as much. One-shot gaps are wider than self-consistent ones by 10% in TiO2, 32% in CeO2, and within 5% of them in our other compounds that had both."}, {"for": ["1 × (H2O taken up) on each face", "2 × (H2O taken up) on each face", "3 × (H2O taken up) on each face", "4 × (H2O taken up) on each face", "1 × (HF taken up) on each face", "2 × (HF taken up) on each face", "1 × (HCl taken up) on each face", "2 × (HCl taken up) on each face", "1 × (NH3 taken up) on each face", "2 × (NH3 taken up) on each face", "1 × (O replaced by NH) on each face", "2 × (O replaced by NH) on each face"], "about": "Single points, in VASP unless another code is named, on r²SCAN+rVV10 structures that the learned potential PET-MAD searched, at 0 K with static nuclei. One-shot HSE06 is HSE06's energy and levels on r²SCAN+rVV10's orbitals, without self-consistency. The crystals' ionisation energies in HSE06, one-shot or self-consistent, against 9 from photoemission on oxides and GaN: 7% off on average (our mark is 10%), and 3 are too large in size; the changes between them are 71% off (mark 50%), and 24 of 27 go the right way. This missed our marks. A search with twice the effort, from another seed, found a lower form, by over 0.02 J/m², in 3 of 34 films with an ending or moved ions that keep their phase. The largest gain was 0.09 J/m², or 8% of their mean surface energy. The records give the forms so found, but a film with no such start may have missed as much. With hydrogen on the faces, the levels depend on which of several nearly tied arrangements is lowest. In 33 of our first 94 watered films with several forms, those within 0.1 eV of each other differed by over 0.5 eV in the vacuum's step, and by up to 1.9 eV, or 30% of an ionisation energy. One-shot gaps are wider than self-consistent ones by 10% in TiO2, 32% in CeO2, and within 5% of them in our other compounds that had both."}, {"for": ["1 × (O replaced by 2 F) on each face", "2 × (O replaced by 2 F) on each face", "1 × (O replaced by 2 Cl) on each face", "1 × (3 O replaced by 2 N) on each face", "1 × (O added as a peroxide) on each face", "2 × (O added as a peroxide) on each face"], "about": "Single points, in VASP unless another code is named, on r²SCAN+rVV10 structures that the learned potential PET-MAD searched, at 0 K with static nuclei. One-shot HSE06 is HSE06's energy and levels on r²SCAN+rVV10's orbitals, without self-consistency. The crystals' ionisation energies in HSE06, one-shot or self-consistent, against 9 from photoemission on oxides and GaN: 7% off on average (our mark is 10%), and 3 are too large in size; the changes between them are 71% off (mark 50%), and 24 of 27 go the right way. This missed our marks. A search with twice the effort, from another seed, found a lower form, by over 0.02 J/m², in 3 of 34 films with an ending or moved ions that keep their phase. The largest gain was 0.09 J/m², or 8% of their mean surface energy. The records give the forms so found, but a film with no such start may have missed as much. One-shot gaps are wider than self-consistent ones by 10% in TiO2, 32% in CeO2, and within 5% of them in our other compounds that had both."}], "members": [{"member": "bare", "note": "It keeps its phase only while its symmetry is held.", "r²SCAN+rVV10": 8.3, "one-shot HSE06": 9.01, "HSE06": 9.04}, {"member": "1 × (H2O taken up) on each face", "note": "A film that we count as having left this phase is 0.74 J/m² lower in r²SCAN+rVV10. Any faces with which it leaves its phase are passed over, so its faces needn't be those that it has at other thicknesses.", "r²SCAN+rVV10": 7.32, "one-shot HSE06": 8.03, "HSE06": 8.05}, {"member": "2 × (H2O taken up) on each face", "note": "A film that we count as having left this phase is 0.10 J/m² lower in r²SCAN+rVV10. Any faces with which it leaves its phase are passed over, so its faces needn't be those that it has at other thicknesses.", "r²SCAN+rVV10": 5.95, "one-shot HSE06": 6.66, "HSE06": 6.65}, {"member": "3 × (H2O taken up) on each face", "note": "Some of its molecules are on no cation, and its levels depend on how those are turned, so they aren't compared."}, {"member": "4 × (H2O taken up) on each face", "note": "Some of its molecules are on no cation, and its levels depend on how those are turned, so they aren't compared."}, {"member": "1 × (HF taken up) on each face", "note": "A film that we count as having left this phase is 0.78 J/m² lower in r²SCAN+rVV10. Any faces with which it leaves its phase are passed over, so its faces needn't be those that it has at other thicknesses.", "r²SCAN+rVV10": 8.19, "one-shot HSE06": 8.9, "HSE06": 8.96}, {"member": "2 × (HF taken up) on each face", "note": "A film that we count as having left this phase is 0.19 J/m² lower in r²SCAN+rVV10. Any faces with which it leaves its phase are passed over, so its faces needn't be those that it has at other thicknesses.", "r²SCAN+rVV10": 7.47, "one-shot HSE06": 8.19, "HSE06": 8.23}, {"member": "1 × (HCl taken up) on each face", "note": "It has left its phase, as it was cut, and its middle fits the monoclinic (P2₁/c) crystal."}, {"member": "2 × (HCl taken up) on each face", "note": "A film that we count as having left this phase is 0.44 J/m² lower in r²SCAN+rVV10. Any faces with which it leaves its phase are passed over, so its faces needn't be those that it has at other thicknesses.", "r²SCAN+rVV10": 8.91, "one-shot HSE06": 9.62, "HSE06": 9.67}, {"member": "1 × (NH3 taken up) on each face", "note": "A film that we count as having left this phase is 0.81 J/m² lower in r²SCAN+rVV10. Any faces with which it leaves its phase are passed over, so its faces needn't be those that it has at other thicknesses.", "r²SCAN+rVV10": 6.74, "one-shot HSE06": 7.45, "HSE06": 7.46}, {"member": "2 × (NH3 taken up) on each face", "note": "A film that we count as having left this phase is 0.89 J/m² lower in r²SCAN+rVV10. Any faces with which it leaves its phase are passed over, so its faces needn't be those that it has at other thicknesses.", "r²SCAN+rVV10": 5.53, "one-shot HSE06": 6.24, "HSE06": 6.2}, {"member": "1 × (O replaced by 2 F) on each face", "note": "A film that we count as having left this phase is 0.80 J/m² lower in r²SCAN+rVV10. Any faces with which it leaves its phase are passed over, so its faces needn't be those that it has at other thicknesses.", "r²SCAN+rVV10": 8.65, "one-shot HSE06": 9.36, "HSE06": 9.44}, {"member": "2 × (O replaced by 2 F) on each face", "note": "A film that we count as having left this phase is 0.28 J/m² lower in r²SCAN+rVV10. Any faces with which it leaves its phase are passed over, so its faces needn't be those that it has at other thicknesses.", "r²SCAN+rVV10": 8.3, "one-shot HSE06": 9.01, "HSE06": 9.09}, {"member": "1 × (O replaced by 2 Cl) on each face", "note": "It has left its phase, as it was cut, and its middle fits the monoclinic (P2₁/c) crystal."}, {"member": "1 × (O replaced by NH) on each face", "note": "It has left its phase, as it was cut, and its middle fits the monoclinic (P2₁/c) crystal."}, {"member": "2 × (O replaced by NH) on each face", "note": "A film that we count as having left this phase is 0.53 J/m² lower in r²SCAN+rVV10. Any faces with which it leaves its phase are passed over, so its faces needn't be those that it has at other thicknesses.", "r²SCAN+rVV10": 6.13, "one-shot HSE06": 6.84, "HSE06": 6.77}, {"member": "1 × (3 O replaced by 2 N) on each face", "note": "A film that we count as having left this phase is 0.35 J/m² lower in r²SCAN+rVV10. Any faces with which it leaves its phase are passed over, so its faces needn't be those that it has at other thicknesses.", "r²SCAN+rVV10": 8.5, "one-shot HSE06": 9.21, "HSE06": 9.24}, {"member": "1 × (O added as a peroxide) on each face", "note": "A film that we count as having left this phase is 0.59 J/m² lower in r²SCAN+rVV10. Any faces with which it leaves its phase are passed over, so its faces needn't be those that it has at other thicknesses.", "r²SCAN+rVV10": 8.0, "one-shot HSE06": 8.71, "HSE06": 8.75}, {"member": "2 × (O added as a peroxide) on each face", "note": "A film that we count as having left this phase is 0.17 J/m² lower in r²SCAN+rVV10. Any faces with which it leaves its phase are passed over, so its faces needn't be those that it has at other thicknesses.", "r²SCAN+rVV10": 8.49, "one-shot HSE06": 9.2, "HSE06": 9.23}], "agreement": {"margin": 0.05, "all methods": {"on_each_member's_sign": {"agree": 14, "disagree": 0}, "on_each_pair's_order": {"agree": 89, "disagree": 0, "too_close_to_tell": 2}}, "one-shot HSE06 against r²SCAN+rVV10": {"on_each_member's_sign": {"agree": 14, "disagree": 0}, "on_each_pair's_order": {"agree": 89, "disagree": 0, "too_close_to_tell": 2}, "mean_difference": 0.711, "mean_absolute_difference_as_percent_of_the_mean_size": 9.3, "mean_absolute_difference_in_changes_between_members_as_percent_of_their_mean_size": 0.1}, "HSE06 against r²SCAN+rVV10": {"on_each_member's_sign": {"agree": 14, "disagree": 0}, "on_each_pair's_order": {"agree": 89, "disagree": 0, "too_close_to_tell": 2}, "mean_difference": 0.736, "mean_absolute_difference_as_percent_of_the_mean_size": 9.7, "mean_absolute_difference_in_changes_between_members_as_percent_of_their_mean_size": 3.8}}}, {"quantity": "the mean surface stress, in N/m", "methods_and_checks": [{"for": ["bare"], "about": "Single points, in VASP unless another code is named, on r²SCAN+rVV10 structures that the learned potential PET-MAD searched, at 0 K with static nuclei. One-shot HSE06 is HSE06's energy and levels on r²SCAN+rVV10's orbitals, without self-consistency. It hasn't been checked against measurements. A search with twice the effort, from another seed, found a lower form, by over 0.02 J/m², in 0 of 40 bare films that keep their phase. The largest gain was 0.00 J/m², or 0% of their mean surface energy. The records give the forms so found, but a film with no such start may have missed as much."}, {"for": ["1 × (H2O taken up) on each face", "2 × (H2O taken up) on each face", "3 × (H2O taken up) on each face", "4 × (H2O taken up) on each face", "1 × (HF taken up) on each face", "2 × (HF taken up) on each face", "1 × (HCl taken up) on each face", "2 × (HCl taken up) on each face", "1 × (NH3 taken up) on each face", "2 × (NH3 taken up) on each face", "1 × (O replaced by 2 F) on each face", "2 × (O replaced by 2 F) on each face", "1 × (O replaced by 2 Cl) on each face", "1 × (O replaced by NH) on each face", "2 × (O replaced by NH) on each face", "1 × (3 O replaced by 2 N) on each face", "1 × (O added as a peroxide) on each face", "2 × (O added as a peroxide) on each face"], "about": "Single points, in VASP unless another code is named, on r²SCAN+rVV10 structures that the learned potential PET-MAD searched, at 0 K with static nuclei. One-shot HSE06 is HSE06's energy and levels on r²SCAN+rVV10's orbitals, without self-consistency. It hasn't been checked against measurements. A search with twice the effort, from another seed, found a lower form, by over 0.02 J/m², in 3 of 34 films with an ending or moved ions that keep their phase. The largest gain was 0.09 J/m², or 8% of their mean surface energy. The records give the forms so found, but a film with no such start may have missed as much."}], "members": [{"member": "bare", "note": "It keeps its phase only while its symmetry is held.", "r²SCAN+rVV10": 5.54}, {"member": "1 × (H2O taken up) on each face", "note": "A film that we count as having left this phase is 0.74 J/m² lower in r²SCAN+rVV10. Any faces with which it leaves its phase are passed over, so its faces needn't be those that it has at other thicknesses.", "r²SCAN+rVV10": 1.24}, {"member": "2 × (H2O taken up) on each face", "note": "A film that we count as having left this phase is 0.10 J/m² lower in r²SCAN+rVV10. Any faces with which it leaves its phase are passed over, so its faces needn't be those that it has at other thicknesses.", "r²SCAN+rVV10": -0.42}, {"member": "3 × (H2O taken up) on each face", "note": "Some of its molecules are on no cation, and its levels depend on how those are turned, so they aren't compared.", "r²SCAN+rVV10": -0.32}, {"member": "4 × (H2O taken up) on each face", "note": "Some of its molecules are on no cation, and its levels depend on how those are turned, so they aren't compared.", "r²SCAN+rVV10": -0.18}, {"member": "1 × (HF taken up) on each face", "note": "A film that we count as having left this phase is 0.78 J/m² lower in r²SCAN+rVV10. Any faces with which it leaves its phase are passed over, so its faces needn't be those that it has at other thicknesses.", "r²SCAN+rVV10": 3.02}, {"member": "2 × (HF taken up) on each face", "note": "A film that we count as having left this phase is 0.19 J/m² lower in r²SCAN+rVV10. Any faces with which it leaves its phase are passed over, so its faces needn't be those that it has at other thicknesses.", "r²SCAN+rVV10": 1.25}, {"member": "1 × (HCl taken up) on each face", "note": "It has left its phase, as it was cut, and its middle fits the monoclinic (P2₁/c) crystal."}, {"member": "2 × (HCl taken up) on each face", "note": "A film that we count as having left this phase is 0.44 J/m² lower in r²SCAN+rVV10. Any faces with which it leaves its phase are passed over, so its faces needn't be those that it has at other thicknesses.", "r²SCAN+rVV10": -1.32}, {"member": "1 × (NH3 taken up) on each face", "note": "A film that we count as having left this phase is 0.81 J/m² lower in r²SCAN+rVV10. Any faces with which it leaves its phase are passed over, so its faces needn't be those that it has at other thicknesses.", "r²SCAN+rVV10": -0.56}, {"member": "2 × (NH3 taken up) on each face", "note": "A film that we count as having left this phase is 0.89 J/m² lower in r²SCAN+rVV10. Any faces with which it leaves its phase are passed over, so its faces needn't be those that it has at other thicknesses.", "r²SCAN+rVV10": -1.89}, {"member": "1 × (O replaced by 2 F) on each face", "note": "A film that we count as having left this phase is 0.80 J/m² lower in r²SCAN+rVV10. Any faces with which it leaves its phase are passed over, so its faces needn't be those that it has at other thicknesses.", "r²SCAN+rVV10": 1.46}, {"member": "2 × (O replaced by 2 F) on each face", "note": "A film that we count as having left this phase is 0.28 J/m² lower in r²SCAN+rVV10. Any faces with which it leaves its phase are passed over, so its faces needn't be those that it has at other thicknesses.", "r²SCAN+rVV10": -0.45}, {"member": "1 × (O replaced by 2 Cl) on each face", "note": "It has left its phase, as it was cut, and its middle fits the monoclinic (P2₁/c) crystal."}, {"member": "1 × (O replaced by NH) on each face", "note": "It has left its phase, as it was cut, and its middle fits the monoclinic (P2₁/c) crystal."}, {"member": "2 × (O replaced by NH) on each face", "note": "A film that we count as having left this phase is 0.53 J/m² lower in r²SCAN+rVV10. Any faces with which it leaves its phase are passed over, so its faces needn't be those that it has at other thicknesses.", "r²SCAN+rVV10": 0.47}, {"member": "1 × (3 O replaced by 2 N) on each face", "note": "A film that we count as having left this phase is 0.35 J/m² lower in r²SCAN+rVV10. Any faces with which it leaves its phase are passed over, so its faces needn't be those that it has at other thicknesses.", "r²SCAN+rVV10": 1.17}, {"member": "1 × (O added as a peroxide) on each face", "note": "A film that we count as having left this phase is 0.59 J/m² lower in r²SCAN+rVV10. Any faces with which it leaves its phase are passed over, so its faces needn't be those that it has at other thicknesses.", "r²SCAN+rVV10": 4.39}, {"member": "2 × (O added as a peroxide) on each face", "note": "A film that we count as having left this phase is 0.17 J/m² lower in r²SCAN+rVV10. Any faces with which it leaves its phase are passed over, so its faces needn't be those that it has at other thicknesses.", "r²SCAN+rVV10": 8.59}]}, {"quantity": "the mean surface energy of its two faces, against free H2O at 0 K, in J/m²", "methods_and_checks": ["Single points, in VASP unless another code is named, on r²SCAN+rVV10 structures that the learned potential PET-MAD searched, at 0 K with static nuclei. One-shot HSE06 is HSE06's energy and levels on r²SCAN+rVV10's orbitals, without self-consistency. r²SCAN+rVV10's adsorption energies of water, with no vibrations, against 10 heats measured on oxides' powders: 39% off on average (our mark is 25%), and 10 are too large in size; the changes between them are 59% off (mark 50%), and 26 of 33 go the right way. This missed our marks. r²SCAN+rVV10's adsorption energies of water and ammonia, with no vibrations, against 6 from thermal desorption off single faces of TiO2 and MgO: 24% off on average (our mark is 25%), and 5 are too large in size; the changes between them are 40% off (mark 50%), and 6 of 6 go the right way. This met our marks. r²SCAN+rVV10's surface energies with water, against 7 measured on powders: 62% off on average (our mark is 25%), and 0 are too large in size; the changes between them are 92% off (mark 50%), and 13 of 17 go the right way. This missed our marks. A search with twice the effort, from another seed, found a lower form, by over 0.02 J/m², in 3 of 34 films with an ending or moved ions that keep their phase. The largest gain was 0.09 J/m², or 8% of their mean surface energy. The records give the forms so found, but a film with no such start may have missed as much."], "members": [{"member": "1 × (H2O taken up) on each face", "note": "A film that we count as having left this phase is 0.74 J/m² lower in r²SCAN+rVV10. Any faces with which it leaves its phase are passed over, so its faces needn't be those that it has at other thicknesses.", "r²SCAN+rVV10": 0.947, "r²SCAN": 0.779, "PBEsol": 0.72, "LDA": 0.71, "one-shot HSE06": 0.767, "HSE06": 0.763}, {"member": "2 × (H2O taken up) on each face", "note": "A film that we count as having left this phase is 0.10 J/m² lower in r²SCAN+rVV10. Any faces with which it leaves its phase are passed over, so its faces needn't be those that it has at other thicknesses.", "r²SCAN+rVV10": -0.247, "r²SCAN": -0.283, "PBEsol": -0.329, "LDA": -0.677, "one-shot HSE06": -0.136, "HSE06": -0.139}, {"member": "3 × (H2O taken up) on each face", "note": "Some of its molecules are on no cation, and its levels depend on how those are turned, so they aren't compared.", "r²SCAN+rVV10": -0.641, "r²SCAN": -0.613, "PBEsol": -0.685, "LDA": -1.181, "one-shot HSE06": -0.396, "HSE06": -0.403}, {"member": "4 × (H2O taken up) on each face", "note": "Some of its molecules are on no cation, and its levels depend on how those are turned, so they aren't compared.", "r²SCAN+rVV10": -1.191, "r²SCAN": -1.089, "PBEsol": -1.216, "LDA": -1.925, "one-shot HSE06": -0.794, "HSE06": -0.806}], "agreement": {"margin": 0.02, "all methods": {"on_each_member's_sign": {"agree": 4, "disagree": 0}, "on_each_pair's_order": {"agree": 6, "disagree": 0}}, "r²SCAN against r²SCAN+rVV10": {"on_each_member's_sign": {"agree": 4, "disagree": 0}, "on_each_pair's_order": {"agree": 6, "disagree": 0}, "mean_difference": -0.0185, "mean_absolute_difference_as_percent_of_the_mean_size": 11.0, "mean_absolute_difference_in_changes_between_members_as_percent_of_their_mean_size": 12.8}, "PBEsol against r²SCAN+rVV10": {"on_each_member's_sign": {"agree": 4, "disagree": 0}, "on_each_pair's_order": {"agree": 6, "disagree": 0}, "mean_difference": -0.0945, "mean_absolute_difference_as_percent_of_the_mean_size": 12.5, "mean_absolute_difference_in_changes_between_members_as_percent_of_their_mean_size": 9.5}, "LDA against r²SCAN+rVV10": {"on_each_member's_sign": {"agree": 4, "disagree": 0}, "on_each_pair's_order": {"agree": 6, "disagree": 0}, "mean_difference": -0.485, "mean_absolute_difference_as_percent_of_the_mean_size": 64.1, "mean_absolute_difference_in_changes_between_members_as_percent_of_their_mean_size": 23.5}, "one-shot HSE06 against r²SCAN+rVV10": {"on_each_member's_sign": {"agree": 4, "disagree": 0}, "on_each_pair's_order": {"agree": 6, "disagree": 0}, "mean_difference": 0.143, "mean_absolute_difference_as_percent_of_the_mean_size": 30.8, "mean_absolute_difference_in_changes_between_members_as_percent_of_their_mean_size": 27.4}, "HSE06 against r²SCAN+rVV10": {"on_each_member's_sign": {"agree": 4, "disagree": 0}, "on_each_pair's_order": {"agree": 6, "disagree": 0}, "mean_difference": 0.137, "mean_absolute_difference_as_percent_of_the_mean_size": 30.2, "mean_absolute_difference_in_changes_between_members_as_percent_of_their_mean_size": 27.0}}}, {"quantity": "the film's energy over the compound's usual crystal, against free H2O at 0 K, in meV per cation", "methods_and_checks": ["Single points, in VASP unless another code is named, on r²SCAN+rVV10 structures that the learned potential PET-MAD searched, at 0 K with static nuclei. One-shot HSE06 is HSE06's energy and levels on r²SCAN+rVV10's orbitals, without self-consistency. r²SCAN+rVV10's adsorption energies of water, with no vibrations, against 10 heats measured on oxides' powders: 39% off on average (our mark is 25%), and 10 are too large in size; the changes between them are 59% off (mark 50%), and 26 of 33 go the right way. This missed our marks. r²SCAN+rVV10's adsorption energies of water and ammonia, with no vibrations, against 6 from thermal desorption off single faces of TiO2 and MgO: 24% off on average (our mark is 25%), and 5 are too large in size; the changes between them are 40% off (mark 50%), and 6 of 6 go the right way. This met our marks. r²SCAN+rVV10's surface energies with water, against 7 measured on powders: 62% off on average (our mark is 25%), and 0 are too large in size; the changes between them are 92% off (mark 50%), and 13 of 17 go the right way. This missed our marks. A search with twice the effort, from another seed, found a lower form, by over 0.02 J/m², in 3 of 34 films with an ending or moved ions that keep their phase. The largest gain was 0.09 J/m², or 8% of their mean surface energy. The records give the forms so found, but a film with no such start may have missed as much."], "members": [{"member": "1 × (H2O taken up) on each face", "note": "A film that we count as having left this phase is 0.74 J/m² lower in r²SCAN+rVV10. Any faces with which it leaves its phase are passed over, so its faces needn't be those that it has at other thicknesses.", "r²SCAN+rVV10": 383.9, "r²SCAN": 358.2, "PBEsol": 329.5, "LDA": 306.6, "one-shot HSE06": 362.9, "HSE06": 361.1}, {"member": "2 × (H2O taken up) on each face", "note": "A film that we count as having left this phase is 0.10 J/m² lower in r²SCAN+rVV10. Any faces with which it leaves its phase are passed over, so its faces needn't be those that it has at other thicknesses.", "r²SCAN+rVV10": 61.0, "r²SCAN": 70.9, "PBEsol": 45.9, "LDA": -68.5, "one-shot HSE06": 118.8, "HSE06": 117.1}, {"member": "3 × (H2O taken up) on each face", "note": "Some of its molecules are on no cation, and its levels depend on how those are turned, so they aren't compared.", "r²SCAN+rVV10": -45.6, "r²SCAN": -18.4, "PBEsol": -50.4, "LDA": -204.9, "one-shot HSE06": 48.2, "HSE06": 45.7}, {"member": "4 × (H2O taken up) on each face", "note": "Some of its molecules are on no cation, and its levels depend on how those are turned, so they aren't compared.", "r²SCAN+rVV10": -194.5, "r²SCAN": -147.0, "PBEsol": -194.0, "LDA": -406.2, "one-shot HSE06": -59.2, "HSE06": -63.2}], "agreement": {"margin": 3.0, "all methods": {"on_each_member's_sign": {"agree": 2, "disagree": 2}, "on_each_pair's_order": {"agree": 6, "disagree": 0}}, "r²SCAN against r²SCAN+rVV10": {"on_each_member's_sign": {"agree": 4, "disagree": 0}, "on_each_pair's_order": {"agree": 6, "disagree": 0}, "mean_difference": 14.7, "mean_absolute_difference_as_percent_of_the_mean_size": 16.1, "mean_absolute_difference_in_changes_between_members_as_percent_of_their_mean_size": 12.9}, "PBEsol against r²SCAN+rVV10": {"on_each_member's_sign": {"agree": 4, "disagree": 0}, "on_each_pair's_order": {"agree": 6, "disagree": 0}, "mean_difference": -18.4, "mean_absolute_difference_as_percent_of_the_mean_size": 10.9, "mean_absolute_difference_in_changes_between_members_as_percent_of_their_mean_size": 9.5}, "LDA against r²SCAN+rVV10": {"on_each_member's_sign": {"agree": 3, "disagree": 1}, "on_each_pair's_order": {"agree": 6, "disagree": 0}, "mean_difference": -144.0, "mean_absolute_difference_as_percent_of_the_mean_size": 84.4, "mean_absolute_difference_in_changes_between_members_as_percent_of_their_mean_size": 23.5}, "one-shot HSE06 against r²SCAN+rVV10": {"on_each_member's_sign": {"agree": 3, "disagree": 1}, "on_each_pair's_order": {"agree": 6, "disagree": 0}, "mean_difference": 66.5, "mean_absolute_difference_as_percent_of_the_mean_size": 44.9, "mean_absolute_difference_in_changes_between_members_as_percent_of_their_mean_size": 27.4}, "HSE06 against r²SCAN+rVV10": {"on_each_member's_sign": {"agree": 3, "disagree": 1}, "on_each_pair's_order": {"agree": 6, "disagree": 0}, "mean_difference": 64.0, "mean_absolute_difference_as_percent_of_the_mean_size": 44.0, "mean_absolute_difference_in_changes_between_members_as_percent_of_their_mean_size": 27.0}}}, {"quantity": "the energy of the change from the bare film, against free H2O at 0 K, in eV for each (H2O taken up)", "methods_and_checks": ["Single points, in VASP unless another code is named, on r²SCAN+rVV10 structures that the learned potential PET-MAD searched, at 0 K with static nuclei. One-shot HSE06 is HSE06's energy and levels on r²SCAN+rVV10's orbitals, without self-consistency. r²SCAN+rVV10's adsorption energies of water, with no vibrations, against 10 heats measured on oxides' powders: 39% off on average (our mark is 25%), and 10 are too large in size; the changes between them are 59% off (mark 50%), and 26 of 33 go the right way. This missed our marks. r²SCAN+rVV10's adsorption energies of water and ammonia, with no vibrations, against 6 from thermal desorption off single faces of TiO2 and MgO: 24% off on average (our mark is 25%), and 5 are too large in size; the changes between them are 40% off (mark 50%), and 6 of 6 go the right way. This met our marks. r²SCAN+rVV10's surface energies with water, against 7 measured on powders: 62% off on average (our mark is 25%), and 0 are too large in size; the changes between them are 92% off (mark 50%), and 13 of 17 go the right way. This missed our marks. A search with twice the effort, from another seed, found a lower form, by over 0.02 J/m², in 3 of 34 films with an ending or moved ions that keep their phase. The largest gain was 0.09 J/m², or 8% of their mean surface energy. The records give the forms so found, but a film with no such start may have missed as much."], "members": [{"member": "1 × (H2O taken up) on each face", "note": "A film that we count as having left this phase is 0.74 J/m² lower in r²SCAN+rVV10. Any faces with which it leaves its phase are passed over, so its faces needn't be those that it has at other thicknesses.", "r²SCAN+rVV10": -2.173, "r²SCAN": -1.982, "PBEsol": -1.955, "LDA": -2.506, "one-shot HSE06": -1.784, "HSE06": -1.784}, {"member": "2 × (H2O taken up) on each face", "note": "A film that we count as having left this phase is 0.10 J/m² lower in r²SCAN+rVV10. Any faces with which it leaves its phase are passed over, so its faces needn't be those that it has at other thicknesses.", "r²SCAN+rVV10": -2.055, "r²SCAN": -1.853, "PBEsol": -1.828, "LDA": -2.378, "one-shot HSE06": -1.624, "HSE06": -1.624}, {"member": "3 × (H2O taken up) on each face", "note": "Some of its molecules are on no cation, and its levels depend on how those are turned, so they aren't compared.", "r²SCAN+rVV10": -1.583, "r²SCAN": -1.414, "PBEsol": -1.411, "LDA": -1.858, "one-shot HSE06": -1.224, "HSE06": -1.225}, {"member": "4 × (H2O taken up) on each face", "note": "Some of its molecules are on no cation, and its levels depend on how those are turned, so they aren't compared.", "r²SCAN+rVV10": -1.411, "r²SCAN": -1.253, "PBEsol": -1.274, "LDA": -1.695, "one-shot HSE06": -1.079, "HSE06": -1.082}], "agreement": {"margin": 0.03, "all methods": {"on_each_member's_sign": {"agree": 4, "disagree": 0}, "on_each_pair's_order": {"agree": 6, "disagree": 0}}, "r²SCAN against r²SCAN+rVV10": {"on_each_member's_sign": {"agree": 4, "disagree": 0}, "on_each_pair's_order": {"agree": 6, "disagree": 0}, "mean_difference": 0.18, "mean_absolute_difference_as_percent_of_the_mean_size": 10.0, "mean_absolute_difference_in_changes_between_members_as_percent_of_their_mean_size": 5.6}, "PBEsol against r²SCAN+rVV10": {"on_each_member's_sign": {"agree": 4, "disagree": 0}, "on_each_pair's_order": {"agree": 6, "disagree": 0}, "mean_difference": 0.189, "mean_absolute_difference_as_percent_of_the_mean_size": 10.4, "mean_absolute_difference_in_changes_between_members_as_percent_of_their_mean_size": 11.5}, "LDA against r²SCAN+rVV10": {"on_each_member's_sign": {"agree": 4, "disagree": 0}, "on_each_pair's_order": {"agree": 6, "disagree": 0}, "mean_difference": -0.304, "mean_absolute_difference_as_percent_of_the_mean_size": 16.8, "mean_absolute_difference_in_changes_between_members_as_percent_of_their_mean_size": 7.7}, "one-shot HSE06 against r²SCAN+rVV10": {"on_each_member's_sign": {"agree": 4, "disagree": 0}, "on_each_pair's_order": {"agree": 6, "disagree": 0}, "mean_difference": 0.378, "mean_absolute_difference_as_percent_of_the_mean_size": 20.9, "mean_absolute_difference_in_changes_between_members_as_percent_of_their_mean_size": 11.9}, "HSE06 against r²SCAN+rVV10": {"on_each_member's_sign": {"agree": 4, "disagree": 0}, "on_each_pair's_order": {"agree": 6, "disagree": 0}, "mean_difference": 0.377, "mean_absolute_difference_as_percent_of_the_mean_size": 20.9, "mean_absolute_difference_in_changes_between_members_as_percent_of_their_mean_size": 12.2}}}, {"quantity": "the mean surface energy of its two faces, against free HF at 0 K, in J/m²", "methods_and_checks": ["Single points, in VASP unless another code is named, on r²SCAN+rVV10 structures that the learned potential PET-MAD searched, at 0 K with static nuclei. One-shot HSE06 is HSE06's energy and levels on r²SCAN+rVV10's orbitals, without self-consistency. It hasn't been checked against measurements. A search with twice the effort, from another seed, found a lower form, by over 0.02 J/m², in 3 of 34 films with an ending or moved ions that keep their phase. The largest gain was 0.09 J/m², or 8% of their mean surface energy. The records give the forms so found, but a film with no such start may have missed as much."], "members": [{"member": "1 × (HF taken up) on each face", "note": "A film that we count as having left this phase is 0.78 J/m² lower in r²SCAN+rVV10. Any faces with which it leaves its phase are passed over, so its faces needn't be those that it has at other thicknesses.", "r²SCAN+rVV10": 0.693, "r²SCAN": 0.499, "PBEsol": 0.504, "LDA": 0.548, "one-shot HSE06": 0.505, "HSE06": 0.502}, {"member": "2 × (HF taken up) on each face", "note": "A film that we count as having left this phase is 0.19 J/m² lower in r²SCAN+rVV10. Any faces with which it leaves its phase are passed over, so its faces needn't be those that it has at other thicknesses.", "r²SCAN+rVV10": -1.042, "r²SCAN": -1.132, "PBEsol": -1.001, "LDA": -1.262, "one-shot HSE06": -0.958, "HSE06": -0.959}], "agreement": {"margin": 0.02, "all methods": {"on_each_member's_sign": {"agree": 2, "disagree": 0}, "on_each_pair's_order": {"agree": 1, "disagree": 0}}, "r²SCAN against r²SCAN+rVV10": {"on_each_member's_sign": {"agree": 2, "disagree": 0}, "on_each_pair's_order": {"agree": 1, "disagree": 0}, "mean_difference": -0.142, "mean_absolute_difference_as_percent_of_the_mean_size": 16.4, "mean_absolute_difference_in_changes_between_members_as_percent_of_their_mean_size": 6.0}, "PBEsol against r²SCAN+rVV10": {"on_each_member's_sign": {"agree": 2, "disagree": 0}, "on_each_pair's_order": {"agree": 1, "disagree": 0}, "mean_difference": -0.074, "mean_absolute_difference_as_percent_of_the_mean_size": 13.3, "mean_absolute_difference_in_changes_between_members_as_percent_of_their_mean_size": 13.3}, "LDA against r²SCAN+rVV10": {"on_each_member's_sign": {"agree": 2, "disagree": 0}, "on_each_pair's_order": {"agree": 1, "disagree": 0}, "mean_difference": -0.182, "mean_absolute_difference_as_percent_of_the_mean_size": 21.0, "mean_absolute_difference_in_changes_between_members_as_percent_of_their_mean_size": 4.3}, "one-shot HSE06 against r²SCAN+rVV10": {"on_each_member's_sign": {"agree": 2, "disagree": 0}, "on_each_pair's_order": {"agree": 1, "disagree": 0}, "mean_difference": -0.052, "mean_absolute_difference_as_percent_of_the_mean_size": 15.7, "mean_absolute_difference_in_changes_between_members_as_percent_of_their_mean_size": 15.7}, "HSE06 against r²SCAN+rVV10": {"on_each_member's_sign": {"agree": 2, "disagree": 0}, "on_each_pair's_order": {"agree": 1, "disagree": 0}, "mean_difference": -0.054, "mean_absolute_difference_as_percent_of_the_mean_size": 15.8, "mean_absolute_difference_in_changes_between_members_as_percent_of_their_mean_size": 15.8}}}, {"quantity": "the film's energy over the compound's usual crystal, against free HF at 0 K, in meV per cation", "methods_and_checks": ["Single points, in VASP unless another code is named, on r²SCAN+rVV10 structures that the learned potential PET-MAD searched, at 0 K with static nuclei. One-shot HSE06 is HSE06's energy and levels on r²SCAN+rVV10's orbitals, without self-consistency. It hasn't been checked against measurements. A search with twice the effort, from another seed, found a lower form, by over 0.02 J/m², in 3 of 34 films with an ending or moved ions that keep their phase. The largest gain was 0.09 J/m², or 8% of their mean surface energy. The records give the forms so found, but a film with no such start may have missed as much."], "members": [{"member": "1 × (HF taken up) on each face", "note": "A film that we count as having left this phase is 0.78 J/m² lower in r²SCAN+rVV10. Any faces with which it leaves its phase are passed over, so its faces needn't be those that it has at other thicknesses.", "r²SCAN+rVV10": 315.2, "r²SCAN": 282.5, "PBEsol": 271.0, "LDA": 262.7, "one-shot HSE06": 292.0, "HSE06": 290.5}, {"member": "2 × (HF taken up) on each face", "note": "A film that we count as having left this phase is 0.19 J/m² lower in r²SCAN+rVV10. Any faces with which it leaves its phase are passed over, so its faces needn't be those that it has at other thicknesses.", "r²SCAN": -158.7, "PBEsol": -135.8, "LDA": -226.9, "one-shot HSE06": -103.6, "HSE06": -104.8}]}, {"quantity": "the energy of the change from the bare film, against free HF at 0 K, in eV for each (HF taken up)", "methods_and_checks": ["Single points, in VASP unless another code is named, on r²SCAN+rVV10 structures that the learned potential PET-MAD searched, at 0 K with static nuclei. One-shot HSE06 is HSE06's energy and levels on r²SCAN+rVV10's orbitals, without self-consistency. It hasn't been checked against measurements. A search with twice the effort, from another seed, found a lower form, by over 0.02 J/m², in 3 of 34 films with an ending or moved ions that keep their phase. The largest gain was 0.09 J/m², or 8% of their mean surface energy. The records give the forms so found, but a film with no such start may have missed as much."], "members": [{"member": "1 × (HF taken up) on each face", "note": "A film that we count as having left this phase is 0.78 J/m² lower in r²SCAN+rVV10. Any faces with which it leaves its phase are passed over, so its faces needn't be those that it has at other thicknesses.", "r²SCAN+rVV10": -2.585, "r²SCAN": -2.436, "PBEsol": -2.305, "LDA": -2.769, "one-shot HSE06": -2.209, "HSE06": -2.207}, {"member": "2 × (HF taken up) on each face", "note": "A film that we count as having left this phase is 0.19 J/m² lower in r²SCAN+rVV10. Any faces with which it leaves its phase are passed over, so its faces needn't be those that it has at other thicknesses.", "r²SCAN+rVV10": -2.7, "r²SCAN": -2.542, "PBEsol": -2.373, "LDA": -2.853, "one-shot HSE06": -2.291, "HSE06": -2.29}], "agreement": {"margin": 0.03, "all methods": {"on_each_member's_sign": {"agree": 2, "disagree": 0}, "on_each_pair's_order": {"agree": 1, "disagree": 0}}, "r²SCAN against r²SCAN+rVV10": {"on_each_member's_sign": {"agree": 2, "disagree": 0}, "on_each_pair's_order": {"agree": 1, "disagree": 0}, "mean_difference": 0.154, "mean_absolute_difference_as_percent_of_the_mean_size": 5.8, "mean_absolute_difference_in_changes_between_members_as_percent_of_their_mean_size": 7.8}, "PBEsol against r²SCAN+rVV10": {"on_each_member's_sign": {"agree": 2, "disagree": 0}, "on_each_pair's_order": {"agree": 1, "disagree": 0}, "mean_difference": 0.303, "mean_absolute_difference_as_percent_of_the_mean_size": 11.5, "mean_absolute_difference_in_changes_between_members_as_percent_of_their_mean_size": 40.9}, "LDA against r²SCAN+rVV10": {"on_each_member's_sign": {"agree": 2, "disagree": 0}, "on_each_pair's_order": {"agree": 1, "disagree": 0}, "mean_difference": -0.169, "mean_absolute_difference_as_percent_of_the_mean_size": 6.4, "mean_absolute_difference_in_changes_between_members_as_percent_of_their_mean_size": 27.0}, "one-shot HSE06 against r²SCAN+rVV10": {"on_each_member's_sign": {"agree": 2, "disagree": 0}, "on_each_pair's_order": {"agree": 1, "disagree": 0}, "mean_difference": 0.393, "mean_absolute_difference_as_percent_of_the_mean_size": 14.9, "mean_absolute_difference_in_changes_between_members_as_percent_of_their_mean_size": 28.7}, "HSE06 against r²SCAN+rVV10": {"on_each_member's_sign": {"agree": 2, "disagree": 0}, "on_each_pair's_order": {"agree": 1, "disagree": 0}, "mean_difference": 0.394, "mean_absolute_difference_as_percent_of_the_mean_size": 14.9, "mean_absolute_difference_in_changes_between_members_as_percent_of_their_mean_size": 27.8}}}, {"quantity": "the film's energy over the compound's usual crystal, against free HCl at 0 K, in meV per cation", "methods_and_checks": ["Single points, in VASP unless another code is named, on r²SCAN+rVV10 structures that the learned potential PET-MAD searched, at 0 K with static nuclei. One-shot HSE06 is HSE06's energy and levels on r²SCAN+rVV10's orbitals, without self-consistency. It hasn't been checked against measurements. A search with twice the effort, from another seed, found a lower form, by over 0.02 J/m², in 3 of 34 films with an ending or moved ions that keep their phase. The largest gain was 0.09 J/m², or 8% of their mean surface energy. The records give the forms so found, but a film with no such start may have missed as much."], "members": [{"member": "1 × (HCl taken up) on each face", "note": "It has left its phase, as it was cut, and its middle fits the monoclinic (P2₁/c) crystal."}, {"member": "2 × (HCl taken up) on each face", "note": "A film that we count as having left this phase is 0.44 J/m² lower in r²SCAN+rVV10. Any faces with which it leaves its phase are passed over, so its faces needn't be those that it has at other thicknesses.", "r²SCAN+rVV10": 137.2, "r²SCAN": 159.8, "PBEsol": 133.4, "LDA": 46.1, "one-shot HSE06": 188.6, "HSE06": 186.2}]}, {"quantity": "the energy of the change from the bare film, against free HCl at 0 K, in eV for each (HCl taken up)", "methods_and_checks": ["Single points, in VASP unless another code is named, on r²SCAN+rVV10 structures that the learned potential PET-MAD searched, at 0 K with static nuclei. One-shot HSE06 is HSE06's energy and levels on r²SCAN+rVV10's orbitals, without self-consistency. It hasn't been checked against measurements. A search with twice the effort, from another seed, found a lower form, by over 0.02 J/m², in 3 of 34 films with an ending or moved ions that keep their phase. The largest gain was 0.09 J/m², or 8% of their mean surface energy. The records give the forms so found, but a film with no such start may have missed as much."], "members": [{"member": "1 × (HCl taken up) on each face", "note": "It has left its phase, as it was cut, and its middle fits the monoclinic (P2₁/c) crystal."}, {"member": "2 × (HCl taken up) on each face", "note": "A film that we count as having left this phase is 0.44 J/m² lower in r²SCAN+rVV10. Any faces with which it leaves its phase are passed over, so its faces needn't be those that it has at other thicknesses.", "r²SCAN+rVV10": -1.827, "r²SCAN": -1.586, "PBEsol": -1.565, "LDA": -2.034, "one-shot HSE06": -1.415, "HSE06": -1.417}]}, {"quantity": "the mean surface energy of its two faces, against free NH3 at 0 K, in J/m²", "methods_and_checks": ["Single points, in VASP unless another code is named, on r²SCAN+rVV10 structures that the learned potential PET-MAD searched, at 0 K with static nuclei. One-shot HSE06 is HSE06's energy and levels on r²SCAN+rVV10's orbitals, without self-consistency. r²SCAN+rVV10's adsorption energies of water, with no vibrations, against 10 heats measured on oxides' powders: 39% off on average (our mark is 25%), and 10 are too large in size; the changes between them are 59% off (mark 50%), and 26 of 33 go the right way. This missed our marks. r²SCAN+rVV10's adsorption energies of water and ammonia, with no vibrations, against 6 from thermal desorption off single faces of TiO2 and MgO: 24% off on average (our mark is 25%), and 5 are too large in size; the changes between them are 40% off (mark 50%), and 6 of 6 go the right way. This met our marks. r²SCAN+rVV10's surface energies with water, against 7 measured on powders: 62% off on average (our mark is 25%), and 0 are too large in size; the changes between them are 92% off (mark 50%), and 13 of 17 go the right way. This missed our marks. A search with twice the effort, from another seed, found a lower form, by over 0.02 J/m², in 3 of 34 films with an ending or moved ions that keep their phase. The largest gain was 0.09 J/m², or 8% of their mean surface energy. The records give the forms so found, but a film with no such start may have missed as much."], "members": [{"member": "1 × (NH3 taken up) on each face", "note": "A film that we count as having left this phase is 0.81 J/m² lower in r²SCAN+rVV10. Any faces with which it leaves its phase are passed over, so its faces needn't be those that it has at other thicknesses.", "r²SCAN+rVV10": 1.412, "r²SCAN": 1.264, "PBEsol": 1.143, "LDA": 1.117, "one-shot HSE06": 1.214, "HSE06": 1.208}, {"member": "2 × (NH3 taken up) on each face", "note": "A film that we count as having left this phase is 0.89 J/m² lower in r²SCAN+rVV10. Any faces with which it leaves its phase are passed over, so its faces needn't be those that it has at other thicknesses.", "r²SCAN+rVV10": 0.993, "r²SCAN": 0.98, "PBEsol": 0.813, "LDA": 0.503, "one-shot HSE06": 1.07, "HSE06": 1.062}], "agreement": {"margin": 0.02, "all methods": {"on_each_member's_sign": {"agree": 2, "disagree": 0}, "on_each_pair's_order": {"agree": 1, "disagree": 0}}, "r²SCAN against r²SCAN+rVV10": {"on_each_member's_sign": {"agree": 2, "disagree": 0}, "on_each_pair's_order": {"agree": 1, "disagree": 0}, "mean_difference": -0.0805, "mean_absolute_difference_as_percent_of_the_mean_size": 6.7, "mean_absolute_difference_in_changes_between_members_as_percent_of_their_mean_size": 32.2}, "PBEsol against r²SCAN+rVV10": {"on_each_member's_sign": {"agree": 2, "disagree": 0}, "on_each_pair's_order": {"agree": 1, "disagree": 0}, "mean_difference": -0.224, "mean_absolute_difference_as_percent_of_the_mean_size": 18.7, "mean_absolute_difference_in_changes_between_members_as_percent_of_their_mean_size": 21.2}, "LDA against r²SCAN+rVV10": {"on_each_member's_sign": {"agree": 2, "disagree": 0}, "on_each_pair's_order": {"agree": 1, "disagree": 0}, "mean_difference": -0.392, "mean_absolute_difference_as_percent_of_the_mean_size": 32.6, "mean_absolute_difference_in_changes_between_members_as_percent_of_their_mean_size": 46.5}, "one-shot HSE06 against r²SCAN+rVV10": {"on_each_member's_sign": {"agree": 2, "disagree": 0}, "on_each_pair's_order": {"agree": 1, "disagree": 0}, "mean_difference": -0.0605, "mean_absolute_difference_as_percent_of_the_mean_size": 11.4, "mean_absolute_difference_in_changes_between_members_as_percent_of_their_mean_size": 65.6}, "HSE06 against r²SCAN+rVV10": {"on_each_member's_sign": {"agree": 2, "disagree": 0}, "on_each_pair's_order": {"agree": 1, "disagree": 0}, "mean_difference": -0.0675, "mean_absolute_difference_as_percent_of_the_mean_size": 11.4, "mean_absolute_difference_in_changes_between_members_as_percent_of_their_mean_size": 65.2}}}, {"quantity": "the film's energy over the compound's usual crystal, against free NH3 at 0 K, in meV per cation", "methods_and_checks": ["Single points, in VASP unless another code is named, on r²SCAN+rVV10 structures that the learned potential PET-MAD searched, at 0 K with static nuclei. One-shot HSE06 is HSE06's energy and levels on r²SCAN+rVV10's orbitals, without self-consistency. r²SCAN+rVV10's adsorption energies of water, with no vibrations, against 10 heats measured on oxides' powders: 39% off on average (our mark is 25%), and 10 are too large in size; the changes between them are 59% off (mark 50%), and 26 of 33 go the right way. This missed our marks. r²SCAN+rVV10's adsorption energies of water and ammonia, with no vibrations, against 6 from thermal desorption off single faces of TiO2 and MgO: 24% off on average (our mark is 25%), and 5 are too large in size; the changes between them are 40% off (mark 50%), and 6 of 6 go the right way. This met our marks. r²SCAN+rVV10's surface energies with water, against 7 measured on powders: 62% off on average (our mark is 25%), and 0 are too large in size; the changes between them are 92% off (mark 50%), and 13 of 17 go the right way. This missed our marks. A search with twice the effort, from another seed, found a lower form, by over 0.02 J/m², in 3 of 34 films with an ending or moved ions that keep their phase. The largest gain was 0.09 J/m², or 8% of their mean surface energy. The records give the forms so found, but a film with no such start may have missed as much."], "members": [{"member": "1 × (NH3 taken up) on each face", "note": "A film that we count as having left this phase is 0.81 J/m² lower in r²SCAN+rVV10. Any faces with which it leaves its phase are passed over, so its faces needn't be those that it has at other thicknesses.", "r²SCAN+rVV10": 509.6, "r²SCAN": 489.5, "PBEsol": 443.9, "LDA": 416.7, "one-shot HSE06": 483.9, "HSE06": 481.6}, {"member": "2 × (NH3 taken up) on each face", "note": "A film that we count as having left this phase is 0.89 J/m² lower in r²SCAN+rVV10. Any faces with which it leaves its phase are passed over, so its faces needn't be those that it has at other thicknesses.", "r²SCAN+rVV10": 396.5, "r²SCAN": 412.7, "PBEsol": 354.8, "LDA": 250.6, "one-shot HSE06": 445.0, "HSE06": 441.9}], "agreement": {"margin": 3.0, "all methods": {"on_each_member's_sign": {"agree": 2, "disagree": 0}, "on_each_pair's_order": {"agree": 1, "disagree": 0}}, "r²SCAN against r²SCAN+rVV10": {"on_each_member's_sign": {"agree": 2, "disagree": 0}, "on_each_pair's_order": {"agree": 1, "disagree": 0}, "mean_difference": -1.95, "mean_absolute_difference_as_percent_of_the_mean_size": 4.0, "mean_absolute_difference_in_changes_between_members_as_percent_of_their_mean_size": 32.1}, "PBEsol against r²SCAN+rVV10": {"on_each_member's_sign": {"agree": 2, "disagree": 0}, "on_each_pair's_order": {"agree": 1, "disagree": 0}, "mean_difference": -53.7, "mean_absolute_difference_as_percent_of_the_mean_size": 11.9, "mean_absolute_difference_in_changes_between_members_as_percent_of_their_mean_size": 21.2}, "LDA against r²SCAN+rVV10": {"on_each_member's_sign": {"agree": 2, "disagree": 0}, "on_each_pair's_order": {"agree": 1, "disagree": 0}, "mean_difference": -119.0, "mean_absolute_difference_as_percent_of_the_mean_size": 26.4, "mean_absolute_difference_in_changes_between_members_as_percent_of_their_mean_size": 46.9}, "one-shot HSE06 against r²SCAN+rVV10": {"on_each_member's_sign": {"agree": 2, "disagree": 0}, "on_each_pair's_order": {"agree": 1, "disagree": 0}, "mean_difference": 11.4, "mean_absolute_difference_as_percent_of_the_mean_size": 8.2, "mean_absolute_difference_in_changes_between_members_as_percent_of_their_mean_size": 65.6}, "HSE06 against r²SCAN+rVV10": {"on_each_member's_sign": {"agree": 2, "disagree": 0}, "on_each_pair's_order": {"agree": 1, "disagree": 0}, "mean_difference": 8.7, "mean_absolute_difference_as_percent_of_the_mean_size": 8.1, "mean_absolute_difference_in_changes_between_members_as_percent_of_their_mean_size": 64.9}}}, {"quantity": "the energy of the change from the bare film, against free NH3 at 0 K, in eV for each (NH3 taken up)", "methods_and_checks": ["Single points, in VASP unless another code is named, on r²SCAN+rVV10 structures that the learned potential PET-MAD searched, at 0 K with static nuclei. One-shot HSE06 is HSE06's energy and levels on r²SCAN+rVV10's orbitals, without self-consistency. r²SCAN+rVV10's adsorption energies of water, with no vibrations, against 10 heats measured on oxides' powders: 39% off on average (our mark is 25%), and 10 are too large in size; the changes between them are 59% off (mark 50%), and 26 of 33 go the right way. This missed our marks. r²SCAN+rVV10's adsorption energies of water and ammonia, with no vibrations, against 6 from thermal desorption off single faces of TiO2 and MgO: 24% off on average (our mark is 25%), and 5 are too large in size; the changes between them are 40% off (mark 50%), and 6 of 6 go the right way. This met our marks. r²SCAN+rVV10's surface energies with water, against 7 measured on powders: 62% off on average (our mark is 25%), and 0 are too large in size; the changes between them are 92% off (mark 50%), and 13 of 17 go the right way. This missed our marks. A search with twice the effort, from another seed, found a lower form, by over 0.02 J/m², in 3 of 34 films with an ending or moved ions that keep their phase. The largest gain was 0.09 J/m², or 8% of their mean surface energy. The records give the forms so found, but a film with no such start may have missed as much."], "members": [{"member": "1 × (NH3 taken up) on each face", "note": "A film that we count as having left this phase is 0.81 J/m² lower in r²SCAN+rVV10. Any faces with which it leaves its phase are passed over, so its faces needn't be those that it has at other thicknesses.", "r²SCAN+rVV10": -1.419, "r²SCAN": -1.194, "PBEsol": -1.268, "LDA": -1.845, "one-shot HSE06": -1.057, "HSE06": -1.061}, {"member": "2 × (NH3 taken up) on each face", "note": "A film that we count as having left this phase is 0.89 J/m² lower in r²SCAN+rVV10. Any faces with which it leaves its phase are passed over, so its faces needn't be those that it has at other thicknesses.", "r²SCAN+rVV10": -1.049, "r²SCAN": -0.828, "PBEsol": -0.901, "LDA": -1.421, "one-shot HSE06": -0.646, "HSE06": -0.65}], "agreement": {"margin": 0.03, "all methods": {"on_each_member's_sign": {"agree": 2, "disagree": 0}, "on_each_pair's_order": {"agree": 1, "disagree": 0}}, "r²SCAN against r²SCAN+rVV10": {"on_each_member's_sign": {"agree": 2, "disagree": 0}, "on_each_pair's_order": {"agree": 1, "disagree": 0}, "mean_difference": 0.223, "mean_absolute_difference_as_percent_of_the_mean_size": 18.1, "mean_absolute_difference_in_changes_between_members_as_percent_of_their_mean_size": 1.1}, "PBEsol against r²SCAN+rVV10": {"on_each_member's_sign": {"agree": 2, "disagree": 0}, "on_each_pair's_order": {"agree": 1, "disagree": 0}, "mean_difference": 0.149, "mean_absolute_difference_as_percent_of_the_mean_size": 12.1, "mean_absolute_difference_in_changes_between_members_as_percent_of_their_mean_size": 0.8}, "LDA against r²SCAN+rVV10": {"on_each_member's_sign": {"agree": 2, "disagree": 0}, "on_each_pair's_order": {"agree": 1, "disagree": 0}, "mean_difference": -0.399, "mean_absolute_difference_as_percent_of_the_mean_size": 32.3, "mean_absolute_difference_in_changes_between_members_as_percent_of_their_mean_size": 14.6}, "one-shot HSE06 against r²SCAN+rVV10": {"on_each_member's_sign": {"agree": 2, "disagree": 0}, "on_each_pair's_order": {"agree": 1, "disagree": 0}, "mean_difference": 0.383, "mean_absolute_difference_as_percent_of_the_mean_size": 31.0, "mean_absolute_difference_in_changes_between_members_as_percent_of_their_mean_size": 11.1}, "HSE06 against r²SCAN+rVV10": {"on_each_member's_sign": {"agree": 2, "disagree": 0}, "on_each_pair's_order": {"agree": 1, "disagree": 0}, "mean_difference": 0.379, "mean_absolute_difference_as_percent_of_the_mean_size": 30.7, "mean_absolute_difference_in_changes_between_members_as_percent_of_their_mean_size": 11.1}}}, {"quantity": "the mean surface energy of its two faces, against free HF and H2O at 0 K, in J/m²", "methods_and_checks": ["Single points, in VASP unless another code is named, on r²SCAN+rVV10 structures that the learned potential PET-MAD searched, at 0 K with static nuclei. One-shot HSE06 is HSE06's energy and levels on r²SCAN+rVV10's orbitals, without self-consistency. It hasn't been checked against measurements. A search with twice the effort, from another seed, found a lower form, by over 0.02 J/m², in 3 of 34 films with an ending or moved ions that keep their phase. The largest gain was 0.09 J/m², or 8% of their mean surface energy. The records give the forms so found, but a film with no such start may have missed as much."], "members": [{"member": "1 × (O replaced by 2 F) on each face", "note": "A film that we count as having left this phase is 0.80 J/m² lower in r²SCAN+rVV10. Any faces with which it leaves its phase are passed over, so its faces needn't be those that it has at other thicknesses.", "r²SCAN+rVV10": 0.537, "r²SCAN": 0.312, "PBEsol": 0.376, "LDA": 0.459, "one-shot HSE06": 0.308, "HSE06": 0.306}, {"member": "2 × (O replaced by 2 F) on each face", "note": "A film that we count as having left this phase is 0.28 J/m² lower in r²SCAN+rVV10. Any faces with which it leaves its phase are passed over, so its faces needn't be those that it has at other thicknesses.", "r²SCAN+rVV10": -1.418, "r²SCAN": -1.575, "PBEsol": -1.301, "LDA": -1.458, "one-shot HSE06": -1.408, "HSE06": -1.409}], "agreement": {"margin": 0.02, "all methods": {"on_each_member's_sign": {"agree": 2, "disagree": 0}, "on_each_pair's_order": {"agree": 1, "disagree": 0}}, "r²SCAN against r²SCAN+rVV10": {"on_each_member's_sign": {"agree": 2, "disagree": 0}, "on_each_pair's_order": {"agree": 1, "disagree": 0}, "mean_difference": -0.191, "mean_absolute_difference_as_percent_of_the_mean_size": 19.5, "mean_absolute_difference_in_changes_between_members_as_percent_of_their_mean_size": 3.5}, "PBEsol against r²SCAN+rVV10": {"on_each_member's_sign": {"agree": 2, "disagree": 0}, "on_each_pair's_order": {"agree": 1, "disagree": 0}, "mean_difference": -0.022, "mean_absolute_difference_as_percent_of_the_mean_size": 14.2, "mean_absolute_difference_in_changes_between_members_as_percent_of_their_mean_size": 14.2}, "LDA against r²SCAN+rVV10": {"on_each_member's_sign": {"agree": 2, "disagree": 0}, "on_each_pair's_order": {"agree": 1, "disagree": 0}, "mean_difference": -0.059, "mean_absolute_difference_as_percent_of_the_mean_size": 6.0, "mean_absolute_difference_in_changes_between_members_as_percent_of_their_mean_size": 1.9}, "one-shot HSE06 against r²SCAN+rVV10": {"on_each_member's_sign": {"agree": 2, "disagree": 0}, "on_each_pair's_order": {"agree": 1, "disagree": 0}, "mean_difference": -0.11, "mean_absolute_difference_as_percent_of_the_mean_size": 12.2, "mean_absolute_difference_in_changes_between_members_as_percent_of_their_mean_size": 12.2}, "HSE06 against r²SCAN+rVV10": {"on_each_member's_sign": {"agree": 2, "disagree": 0}, "on_each_pair's_order": {"agree": 1, "disagree": 0}, "mean_difference": -0.111, "mean_absolute_difference_as_percent_of_the_mean_size": 12.3, "mean_absolute_difference_in_changes_between_members_as_percent_of_their_mean_size": 12.3}}}, {"quantity": "the film's energy over the compound's usual crystal, against free HF and H2O at 0 K, in meV per cation", "methods_and_checks": ["Single points, in VASP unless another code is named, on r²SCAN+rVV10 structures that the learned potential PET-MAD searched, at 0 K with static nuclei. One-shot HSE06 is HSE06's energy and levels on r²SCAN+rVV10's orbitals, without self-consistency. It hasn't been checked against measurements. A search with twice the effort, from another seed, found a lower form, by over 0.02 J/m², in 3 of 34 films with an ending or moved ions that keep their phase. The largest gain was 0.09 J/m², or 8% of their mean surface energy. The records give the forms so found, but a film with no such start may have missed as much."], "members": [{"member": "1 × (O replaced by 2 F) on each face", "note": "A film that we count as having left this phase is 0.80 J/m² lower in r²SCAN+rVV10. Any faces with which it leaves its phase are passed over, so its faces needn't be those that it has at other thicknesses.", "r²SCAN+rVV10": 273.1, "r²SCAN": 231.9, "PBEsol": 236.5, "LDA": 238.8, "one-shot HSE06": 238.7, "HSE06": 237.4}, {"member": "2 × (O replaced by 2 F) on each face", "note": "A film that we count as having left this phase is 0.28 J/m² lower in r²SCAN+rVV10. Any faces with which it leaves its phase are passed over, so its faces needn't be those that it has at other thicknesses.", "r²SCAN+rVV10": -255.8, "r²SCAN": -278.5, "PBEsol": -217.1, "LDA": -279.8, "one-shot HSE06": -225.4, "HSE06": -226.4}], "agreement": {"margin": 3.0, "all methods": {"on_each_member's_sign": {"agree": 2, "disagree": 0}, "on_each_pair's_order": {"agree": 1, "disagree": 0}}, "r²SCAN against r²SCAN+rVV10": {"on_each_member's_sign": {"agree": 2, "disagree": 0}, "on_each_pair's_order": {"agree": 1, "disagree": 0}, "mean_difference": -32.0, "mean_absolute_difference_as_percent_of_the_mean_size": 12.1, "mean_absolute_difference_in_changes_between_members_as_percent_of_their_mean_size": 3.5}, "PBEsol against r²SCAN+rVV10": {"on_each_member's_sign": {"agree": 2, "disagree": 0}, "on_each_pair's_order": {"agree": 1, "disagree": 0}, "mean_difference": 1.05, "mean_absolute_difference_as_percent_of_the_mean_size": 14.2, "mean_absolute_difference_in_changes_between_members_as_percent_of_their_mean_size": 14.2}, "LDA against r²SCAN+rVV10": {"on_each_member's_sign": {"agree": 2, "disagree": 0}, "on_each_pair's_order": {"agree": 1, "disagree": 0}, "mean_difference": -29.2, "mean_absolute_difference_as_percent_of_the_mean_size": 11.0, "mean_absolute_difference_in_changes_between_members_as_percent_of_their_mean_size": 1.9}, "one-shot HSE06 against r²SCAN+rVV10": {"on_each_member's_sign": {"agree": 2, "disagree": 0}, "on_each_pair's_order": {"agree": 1, "disagree": 0}, "mean_difference": -2.0, "mean_absolute_difference_as_percent_of_the_mean_size": 12.3, "mean_absolute_difference_in_changes_between_members_as_percent_of_their_mean_size": 12.3}, "HSE06 against r²SCAN+rVV10": {"on_each_member's_sign": {"agree": 2, "disagree": 0}, "on_each_pair's_order": {"agree": 1, "disagree": 0}, "mean_difference": -3.15, "mean_absolute_difference_as_percent_of_the_mean_size": 12.3, "mean_absolute_difference_in_changes_between_members_as_percent_of_their_mean_size": 12.3}}}, {"quantity": "the energy of the change from the bare film, against free HF and H2O at 0 K, in eV for each (O replaced by 2 F)", "methods_and_checks": ["Single points, in VASP unless another code is named, on r²SCAN+rVV10 structures that the learned potential PET-MAD searched, at 0 K with static nuclei. One-shot HSE06 is HSE06's energy and levels on r²SCAN+rVV10's orbitals, without self-consistency. It hasn't been checked against measurements. A search with twice the effort, from another seed, found a lower form, by over 0.02 J/m², in 3 of 34 films with an ending or moved ions that keep their phase. The largest gain was 0.09 J/m², or 8% of their mean surface energy. The records give the forms so found, but a film with no such start may have missed as much."], "members": [{"member": "1 × (O replaced by 2 F) on each face", "note": "A film that we count as having left this phase is 0.80 J/m² lower in r²SCAN+rVV10. Any faces with which it leaves its phase are passed over, so its faces needn't be those that it has at other thicknesses.", "r²SCAN+rVV10": -2.838, "r²SCAN": -2.74, "PBEsol": -2.512, "LDA": -2.912, "one-shot HSE06": -2.529, "HSE06": -2.526}, {"member": "2 × (O replaced by 2 F) on each face", "note": "A film that we count as having left this phase is 0.28 J/m² lower in r²SCAN+rVV10. Any faces with which it leaves its phase are passed over, so its faces needn't be those that it has at other thicknesses.", "r²SCAN+rVV10": -3.006, "r²SCAN": -2.901, "PBEsol": -2.617, "LDA": -3.012, "one-shot HSE06": -2.657, "HSE06": -2.654}], "agreement": {"margin": 0.03, "all methods": {"on_each_member's_sign": {"agree": 2, "disagree": 0}, "on_each_pair's_order": {"agree": 1, "disagree": 0}}, "r²SCAN against r²SCAN+rVV10": {"on_each_member's_sign": {"agree": 2, "disagree": 0}, "on_each_pair's_order": {"agree": 1, "disagree": 0}, "mean_difference": 0.101, "mean_absolute_difference_as_percent_of_the_mean_size": 3.5, "mean_absolute_difference_in_changes_between_members_as_percent_of_their_mean_size": 4.2}, "PBEsol against r²SCAN+rVV10": {"on_each_member's_sign": {"agree": 2, "disagree": 0}, "on_each_pair's_order": {"agree": 1, "disagree": 0}, "mean_difference": 0.357, "mean_absolute_difference_as_percent_of_the_mean_size": 12.2, "mean_absolute_difference_in_changes_between_members_as_percent_of_their_mean_size": 37.5}, "LDA against r²SCAN+rVV10": {"on_each_member's_sign": {"agree": 2, "disagree": 0}, "on_each_pair's_order": {"agree": 1, "disagree": 0}, "mean_difference": -0.04, "mean_absolute_difference_as_percent_of_the_mean_size": 1.4, "mean_absolute_difference_in_changes_between_members_as_percent_of_their_mean_size": 40.5}, "one-shot HSE06 against r²SCAN+rVV10": {"on_each_member's_sign": {"agree": 2, "disagree": 0}, "on_each_pair's_order": {"agree": 1, "disagree": 0}, "mean_difference": 0.329, "mean_absolute_difference_as_percent_of_the_mean_size": 11.3, "mean_absolute_difference_in_changes_between_members_as_percent_of_their_mean_size": 23.8}, "HSE06 against r²SCAN+rVV10": {"on_each_member's_sign": {"agree": 2, "disagree": 0}, "on_each_pair's_order": {"agree": 1, "disagree": 0}, "mean_difference": 0.332, "mean_absolute_difference_as_percent_of_the_mean_size": 11.4, "mean_absolute_difference_in_changes_between_members_as_percent_of_their_mean_size": 23.8}}}, {"quantity": "the mean surface energy of its two faces, against free NH3 and H2O at 0 K, in J/m²", "methods_and_checks": ["Single points, in VASP unless another code is named, on r²SCAN+rVV10 structures that the learned potential PET-MAD searched, at 0 K with static nuclei. One-shot HSE06 is HSE06's energy and levels on r²SCAN+rVV10's orbitals, without self-consistency. It hasn't been checked against measurements. A search with twice the effort, from another seed, found a lower form, by over 0.02 J/m², in 3 of 34 films with an ending or moved ions that keep their phase. The largest gain was 0.09 J/m², or 8% of their mean surface energy. The records give the forms so found, but a film with no such start may have missed as much."], "members": [{"member": "1 × (O replaced by NH) on each face", "note": "It has left its phase, as it was cut, and its middle fits the monoclinic (P2₁/c) crystal."}, {"member": "2 × (O replaced by NH) on each face", "note": "A film that we count as having left this phase is 0.53 J/m² lower in r²SCAN+rVV10. Any faces with which it leaves its phase are passed over, so its faces needn't be those that it has at other thicknesses.", "r²SCAN+rVV10": 3.388, "r²SCAN": 3.156, "PBEsol": 2.901, "LDA": 3.18, "one-shot HSE06": 2.876, "HSE06": 2.869}, {"member": "1 × (3 O replaced by 2 N) on each face", "note": "A film that we count as having left this phase is 0.35 J/m² lower in r²SCAN+rVV10. Any faces with which it leaves its phase are passed over, so its faces needn't be those that it has at other thicknesses.", "r²SCAN+rVV10": 5.311, "r²SCAN": 4.963, "PBEsol": 4.561, "LDA": 5.124, "one-shot HSE06": 4.502, "HSE06": 4.495}], "agreement": {"margin": 0.02, "all methods": {"on_each_member's_sign": {"agree": 2, "disagree": 0}, "on_each_pair's_order": {"agree": 1, "disagree": 0}}, "r²SCAN against r²SCAN+rVV10": {"on_each_member's_sign": {"agree": 2, "disagree": 0}, "on_each_pair's_order": {"agree": 1, "disagree": 0}, "mean_difference": -0.29, "mean_absolute_difference_as_percent_of_the_mean_size": 6.7, "mean_absolute_difference_in_changes_between_members_as_percent_of_their_mean_size": 6.0}, "PBEsol against r²SCAN+rVV10": {"on_each_member's_sign": {"agree": 2, "disagree": 0}, "on_each_pair's_order": {"agree": 1, "disagree": 0}, "mean_difference": -0.619, "mean_absolute_difference_as_percent_of_the_mean_size": 14.2, "mean_absolute_difference_in_changes_between_members_as_percent_of_their_mean_size": 13.7}, "LDA against r²SCAN+rVV10": {"on_each_member's_sign": {"agree": 2, "disagree": 0}, "on_each_pair's_order": {"agree": 1, "disagree": 0}, "mean_difference": -0.198, "mean_absolute_difference_as_percent_of_the_mean_size": 4.5, "mean_absolute_difference_in_changes_between_members_as_percent_of_their_mean_size": 1.1}, "one-shot HSE06 against r²SCAN+rVV10": {"on_each_member's_sign": {"agree": 2, "disagree": 0}, "on_each_pair's_order": {"agree": 1, "disagree": 0}, "mean_difference": -0.661, "mean_absolute_difference_as_percent_of_the_mean_size": 15.2, "mean_absolute_difference_in_changes_between_members_as_percent_of_their_mean_size": 15.4}, "HSE06 against r²SCAN+rVV10": {"on_each_member's_sign": {"agree": 2, "disagree": 0}, "on_each_pair's_order": {"agree": 1, "disagree": 0}, "mean_difference": -0.667, "mean_absolute_difference_as_percent_of_the_mean_size": 15.3, "mean_absolute_difference_in_changes_between_members_as_percent_of_their_mean_size": 15.4}}}, {"quantity": "the film's energy over the compound's usual crystal, against free NH3 and H2O at 0 K, in meV per cation", "methods_and_checks": ["Single points, in VASP unless another code is named, on r²SCAN+rVV10 structures that the learned potential PET-MAD searched, at 0 K with static nuclei. One-shot HSE06 is HSE06's energy and levels on r²SCAN+rVV10's orbitals, without self-consistency. It hasn't been checked against measurements. A search with twice the effort, from another seed, found a lower form, by over 0.02 J/m², in 3 of 34 films with an ending or moved ions that keep their phase. The largest gain was 0.09 J/m², or 8% of their mean surface energy. The records give the forms so found, but a film with no such start may have missed as much."], "members": [{"member": "1 × (O replaced by NH) on each face", "note": "It has left its phase, as it was cut, and its middle fits the monoclinic (P2₁/c) crystal.", "r²SCAN+rVV10": 724.7, "r²SCAN": 660.8, "PBEsol": 626.6, "LDA": 693.4, "one-shot HSE06": 607.0, "HSE06": 605.1}, {"member": "2 × (O replaced by NH) on each face", "note": "A film that we count as having left this phase is 0.53 J/m² lower in r²SCAN+rVV10. Any faces with which it leaves its phase are passed over, so its faces needn't be those that it has at other thicknesses.", "r²SCAN+rVV10": 1044.2, "r²SCAN": 1001.2, "PBEsol": 919.4, "LDA": 974.8, "one-shot HSE06": 933.5, "HSE06": 930.8}, {"member": "1 × (3 O replaced by 2 N) on each face", "note": "A film that we count as having left this phase is 0.35 J/m² lower in r²SCAN+rVV10. Any faces with which it leaves its phase are passed over, so its faces needn't be those that it has at other thicknesses.", "r²SCAN+rVV10": 1564.4, "r²SCAN": 1490.0, "PBEsol": 1368.5, "LDA": 1500.7, "one-shot HSE06": 1373.2, "HSE06": 1370.4}], "agreement": {"margin": 3.0, "all methods": {"on_each_member's_sign": {"agree": 3, "disagree": 0}, "on_each_pair's_order": {"agree": 3, "disagree": 0}}, "r²SCAN against r²SCAN+rVV10": {"on_each_member's_sign": {"agree": 3, "disagree": 0}, "on_each_pair's_order": {"agree": 3, "disagree": 0}, "mean_difference": -60.4, "mean_absolute_difference_as_percent_of_the_mean_size": 5.4, "mean_absolute_difference_in_changes_between_members_as_percent_of_their_mean_size": 3.7}, "PBEsol against r²SCAN+rVV10": {"on_each_member's_sign": {"agree": 3, "disagree": 0}, "on_each_pair's_order": {"agree": 3, "disagree": 0}, "mean_difference": -140.0, "mean_absolute_difference_as_percent_of_the_mean_size": 12.6, "mean_absolute_difference_in_changes_between_members_as_percent_of_their_mean_size": 11.6}, "LDA against r²SCAN+rVV10": {"on_each_member's_sign": {"agree": 3, "disagree": 0}, "on_each_pair's_order": {"agree": 3, "disagree": 0}, "mean_difference": -54.8, "mean_absolute_difference_as_percent_of_the_mean_size": 4.9, "mean_absolute_difference_in_changes_between_members_as_percent_of_their_mean_size": 4.5}, "one-shot HSE06 against r²SCAN+rVV10": {"on_each_member's_sign": {"agree": 3, "disagree": 0}, "on_each_pair's_order": {"agree": 3, "disagree": 0}, "mean_difference": -140.0, "mean_absolute_difference_as_percent_of_the_mean_size": 12.6, "mean_absolute_difference_in_changes_between_members_as_percent_of_their_mean_size": 9.6}, "HSE06 against r²SCAN+rVV10": {"on_each_member's_sign": {"agree": 3, "disagree": 0}, "on_each_pair's_order": {"agree": 3, "disagree": 0}, "mean_difference": -142.0, "mean_absolute_difference_as_percent_of_the_mean_size": 12.8, "mean_absolute_difference_in_changes_between_members_as_percent_of_their_mean_size": 9.6}}}, {"quantity": "the energy of the change from the bare film, against free NH3 and H2O at 0 K, in eV for each (O replaced by NH)", "methods_and_checks": ["Single points, in VASP unless another code is named, on r²SCAN+rVV10 structures that the learned potential PET-MAD searched, at 0 K with static nuclei. One-shot HSE06 is HSE06's energy and levels on r²SCAN+rVV10's orbitals, without self-consistency. It hasn't been checked against measurements. A search with twice the effort, from another seed, found a lower form, by over 0.02 J/m², in 3 of 34 films with an ending or moved ions that keep their phase. The largest gain was 0.09 J/m², or 8% of their mean surface energy. The records give the forms so found, but a film with no such start may have missed as much."], "members": [{"member": "1 × (O replaced by NH) on each face", "note": "It has left its phase, as it was cut, and its middle fits the monoclinic (P2₁/c) crystal.", "r²SCAN+rVV10": -0.128, "r²SCAN": -0.166, "PBEsol": -0.172, "LDA": -0.184, "one-shot HSE06": -0.319, "HSE06": -0.32}, {"member": "2 × (O replaced by NH) on each face", "note": "A film that we count as having left this phase is 0.53 J/m² lower in r²SCAN+rVV10. Any faces with which it leaves its phase are passed over, so its faces needn't be those that it has at other thicknesses.", "r²SCAN+rVV10": 0.895, "r²SCAN": 0.938, "PBEsol": 0.793, "LDA": 0.752, "one-shot HSE06": 0.82, "HSE06": 0.817}], "agreement": {"margin": 0.03, "all methods": {"on_each_member's_sign": {"agree": 2, "disagree": 0}, "on_each_pair's_order": {"agree": 1, "disagree": 0}}, "r²SCAN against r²SCAN+rVV10": {"on_each_member's_sign": {"agree": 2, "disagree": 0}, "on_each_pair's_order": {"agree": 1, "disagree": 0}, "mean_difference": 0.0025, "mean_absolute_difference_as_percent_of_the_mean_size": 7.9, "mean_absolute_difference_in_changes_between_members_as_percent_of_their_mean_size": 7.9}, "PBEsol against r²SCAN+rVV10": {"on_each_member's_sign": {"agree": 2, "disagree": 0}, "on_each_pair's_order": {"agree": 1, "disagree": 0}, "mean_difference": -0.073, "mean_absolute_difference_as_percent_of_the_mean_size": 14.3, "mean_absolute_difference_in_changes_between_members_as_percent_of_their_mean_size": 5.7}, "LDA against r²SCAN+rVV10": {"on_each_member's_sign": {"agree": 2, "disagree": 0}, "on_each_pair's_order": {"agree": 1, "disagree": 0}, "mean_difference": -0.0995, "mean_absolute_difference_as_percent_of_the_mean_size": 19.5, "mean_absolute_difference_in_changes_between_members_as_percent_of_their_mean_size": 8.5}, "one-shot HSE06 against r²SCAN+rVV10": {"on_each_member's_sign": {"agree": 2, "disagree": 0}, "on_each_pair's_order": {"agree": 1, "disagree": 0}, "mean_difference": -0.133, "mean_absolute_difference_as_percent_of_the_mean_size": 26.0, "mean_absolute_difference_in_changes_between_members_as_percent_of_their_mean_size": 11.3}, "HSE06 against r²SCAN+rVV10": {"on_each_member's_sign": {"agree": 2, "disagree": 0}, "on_each_pair's_order": {"agree": 1, "disagree": 0}, "mean_difference": -0.135, "mean_absolute_difference_as_percent_of_the_mean_size": 26.4, "mean_absolute_difference_in_changes_between_members_as_percent_of_their_mean_size": 11.1}}}, {"quantity": "the mean surface energy of its two faces, against free O2 at 0 K, in J/m²", "methods_and_checks": ["Single points, in VASP unless another code is named, on r²SCAN+rVV10 structures that the learned potential PET-MAD searched, at 0 K with static nuclei. One-shot HSE06 is HSE06's energy and levels on r²SCAN+rVV10's orbitals, without self-consistency. It hasn't been checked against measurements. A search with twice the effort, from another seed, found a lower form, by over 0.02 J/m², in 3 of 34 films with an ending or moved ions that keep their phase. The largest gain was 0.09 J/m², or 8% of their mean surface energy. The records give the forms so found, but a film with no such start may have missed as much."], "members": [{"member": "1 × (O added as a peroxide) on each face", "note": "A film that we count as having left this phase is 0.59 J/m² lower in r²SCAN+rVV10. Any faces with which it leaves its phase are passed over, so its faces needn't be those that it has at other thicknesses.", "r²SCAN+rVV10": 2.133, "r²SCAN": 1.924, "PBEsol": 1.767, "LDA": 1.901, "one-shot HSE06": 1.894, "HSE06": 1.889}, {"member": "2 × (O added as a peroxide) on each face", "note": "A film that we count as having left this phase is 0.17 J/m² lower in r²SCAN+rVV10. Any faces with which it leaves its phase are passed over, so its faces needn't be those that it has at other thicknesses.", "r²SCAN+rVV10": 2.017, "r²SCAN": 1.918, "PBEsol": 1.681, "LDA": 1.554, "one-shot HSE06": 2.024, "HSE06": 2.013}], "agreement": {"margin": 0.02, "all methods": {"on_each_member's_sign": {"agree": 2, "disagree": 0}, "on_each_pair's_order": {"agree": 0, "disagree": 1}}, "r²SCAN against r²SCAN+rVV10": {"on_each_member's_sign": {"agree": 2, "disagree": 0}, "on_each_pair's_order": {"agree": 0, "disagree": 0, "too_close_to_tell": 1}, "mean_difference": -0.154, "mean_absolute_difference_as_percent_of_the_mean_size": 7.4, "mean_absolute_difference_in_changes_between_members_as_percent_of_their_mean_size": 94.8}, "PBEsol against r²SCAN+rVV10": {"on_each_member's_sign": {"agree": 2, "disagree": 0}, "on_each_pair's_order": {"agree": 1, "disagree": 0}, "mean_difference": -0.351, "mean_absolute_difference_as_percent_of_the_mean_size": 16.9, "mean_absolute_difference_in_changes_between_members_as_percent_of_their_mean_size": 25.9}, "LDA against r²SCAN+rVV10": {"on_each_member's_sign": {"agree": 2, "disagree": 0}, "on_each_pair's_order": {"agree": 1, "disagree": 0}, "mean_difference": -0.347, "mean_absolute_difference_as_percent_of_the_mean_size": 16.7, "mean_absolute_difference_in_changes_between_members_as_percent_of_their_mean_size": 199.1}, "one-shot HSE06 against r²SCAN+rVV10": {"on_each_member's_sign": {"agree": 2, "disagree": 0}, "on_each_pair's_order": {"agree": 0, "disagree": 1}, "mean_difference": -0.116, "mean_absolute_difference_as_percent_of_the_mean_size": 5.9, "mean_absolute_difference_in_changes_between_members_as_percent_of_their_mean_size": 212.1}, "HSE06 against r²SCAN+rVV10": {"on_each_member's_sign": {"agree": 2, "disagree": 0}, "on_each_pair's_order": {"agree": 0, "disagree": 1}, "mean_difference": -0.124, "mean_absolute_difference_as_percent_of_the_mean_size": 6.0, "mean_absolute_difference_in_changes_between_members_as_percent_of_their_mean_size": 206.9}}}, {"quantity": "the film's energy over the compound's usual crystal, against free O2 at 0 K, in meV per cation", "methods_and_checks": ["Single points, in VASP unless another code is named, on r²SCAN+rVV10 structures that the learned potential PET-MAD searched, at 0 K with static nuclei. One-shot HSE06 is HSE06's energy and levels on r²SCAN+rVV10's orbitals, without self-consistency. It hasn't been checked against measurements. A search with twice the effort, from another seed, found a lower form, by over 0.02 J/m², in 3 of 34 films with an ending or moved ions that keep their phase. The largest gain was 0.09 J/m², or 8% of their mean surface energy. The records give the forms so found, but a film with no such start may have missed as much."], "members": [{"member": "1 × (O added as a peroxide) on each face", "note": "A film that we count as having left this phase is 0.59 J/m² lower in r²SCAN+rVV10. Any faces with which it leaves its phase are passed over, so its faces needn't be those that it has at other thicknesses.", "r²SCAN+rVV10": 704.8, "r²SCAN": 667.9, "PBEsol": 612.8, "LDA": 628.7, "one-shot HSE06": 667.9, "HSE06": 665.7}, {"member": "2 × (O added as a peroxide) on each face", "note": "A film that we count as having left this phase is 0.17 J/m² lower in r²SCAN+rVV10. Any faces with which it leaves its phase are passed over, so its faces needn't be those that it has at other thicknesses.", "r²SCAN+rVV10": 673.3, "r²SCAN": 666.2, "PBEsol": 589.6, "LDA": 534.8, "one-shot HSE06": 702.9, "HSE06": 699.2}], "agreement": {"margin": 3.0, "all methods": {"on_each_member's_sign": {"agree": 2, "disagree": 0}, "on_each_pair's_order": {"agree": 0, "disagree": 1}}, "r²SCAN against r²SCAN+rVV10": {"on_each_member's_sign": {"agree": 2, "disagree": 0}, "on_each_pair's_order": {"agree": 0, "disagree": 0, "too_close_to_tell": 1}, "mean_difference": -22.0, "mean_absolute_difference_as_percent_of_the_mean_size": 3.2, "mean_absolute_difference_in_changes_between_members_as_percent_of_their_mean_size": 94.6}, "PBEsol against r²SCAN+rVV10": {"on_each_member's_sign": {"agree": 2, "disagree": 0}, "on_each_pair's_order": {"agree": 1, "disagree": 0}, "mean_difference": -87.8, "mean_absolute_difference_as_percent_of_the_mean_size": 12.7, "mean_absolute_difference_in_changes_between_members_as_percent_of_their_mean_size": 26.3}, "LDA against r²SCAN+rVV10": {"on_each_member's_sign": {"agree": 2, "disagree": 0}, "on_each_pair's_order": {"agree": 1, "disagree": 0}, "mean_difference": -107.0, "mean_absolute_difference_as_percent_of_the_mean_size": 15.6, "mean_absolute_difference_in_changes_between_members_as_percent_of_their_mean_size": 198.1}, "one-shot HSE06 against r²SCAN+rVV10": {"on_each_member's_sign": {"agree": 2, "disagree": 0}, "on_each_pair's_order": {"agree": 0, "disagree": 1}, "mean_difference": -3.65, "mean_absolute_difference_as_percent_of_the_mean_size": 4.8, "mean_absolute_difference_in_changes_between_members_as_percent_of_their_mean_size": 211.1}, "HSE06 against r²SCAN+rVV10": {"on_each_member's_sign": {"agree": 2, "disagree": 0}, "on_each_pair's_order": {"agree": 0, "disagree": 1}, "mean_difference": -6.6, "mean_absolute_difference_as_percent_of_the_mean_size": 4.7, "mean_absolute_difference_in_changes_between_members_as_percent_of_their_mean_size": 206.3}}}, {"quantity": "the energy of the change from the bare film, against free O2 at 0 K, in eV for each (O added as a peroxide)", "methods_and_checks": ["Single points, in VASP unless another code is named, on r²SCAN+rVV10 structures that the learned potential PET-MAD searched, at 0 K with static nuclei. One-shot HSE06 is HSE06's energy and levels on r²SCAN+rVV10's orbitals, without self-consistency. It hasn't been checked against measurements. A search with twice the effort, from another seed, found a lower form, by over 0.02 J/m², in 3 of 34 films with an ending or moved ions that keep their phase. The largest gain was 0.09 J/m², or 8% of their mean surface energy. The records give the forms so found, but a film with no such start may have missed as much."], "members": [{"member": "1 × (O added as a peroxide) on each face", "note": "A film that we count as having left this phase is 0.59 J/m² lower in r²SCAN+rVV10. Any faces with which it leaves its phase are passed over, so its faces needn't be those that it has at other thicknesses.", "r²SCAN+rVV10": -0.248, "r²SCAN": -0.124, "PBEsol": -0.255, "LDA": -0.572, "one-shot HSE06": 0.046, "HSE06": 0.044}, {"member": "2 × (O added as a peroxide) on each face", "note": "A film that we count as having left this phase is 0.17 J/m² lower in r²SCAN+rVV10. Any faces with which it leaves its phase are passed over, so its faces needn't be those that it has at other thicknesses.", "r²SCAN+rVV10": -0.218, "r²SCAN": -0.067, "PBEsol": -0.197, "LDA": -0.568, "one-shot HSE06": 0.128, "HSE06": 0.123}], "agreement": {"margin": 0.03, "all methods": {"on_each_member's_sign": {"agree": 0, "disagree": 2}, "on_each_pair's_order": {"agree": 0, "disagree": 0, "too_close_to_tell": 1}}, "r²SCAN against r²SCAN+rVV10": {"on_each_member's_sign": {"agree": 2, "disagree": 0}, "on_each_pair's_order": {"agree": 0, "disagree": 0, "too_close_to_tell": 1}, "mean_difference": 0.138, "mean_absolute_difference_as_percent_of_the_mean_size": 59.0, "mean_absolute_difference_in_changes_between_members_as_percent_of_their_mean_size": null}, "PBEsol against r²SCAN+rVV10": {"on_each_member's_sign": {"agree": 2, "disagree": 0}, "on_each_pair's_order": {"agree": 0, "disagree": 0, "too_close_to_tell": 1}, "mean_difference": 0.007, "mean_absolute_difference_as_percent_of_the_mean_size": 6.0, "mean_absolute_difference_in_changes_between_members_as_percent_of_their_mean_size": null}, "LDA against r²SCAN+rVV10": {"on_each_member's_sign": {"agree": 2, "disagree": 0}, "on_each_pair's_order": {"agree": 0, "disagree": 0, "too_close_to_tell": 1}, "mean_difference": -0.337, "mean_absolute_difference_as_percent_of_the_mean_size": 144.6, "mean_absolute_difference_in_changes_between_members_as_percent_of_their_mean_size": null}, "one-shot HSE06 against r²SCAN+rVV10": {"on_each_member's_sign": {"agree": 0, "disagree": 2}, "on_each_pair's_order": {"agree": 0, "disagree": 0, "too_close_to_tell": 1}, "mean_difference": 0.32, "mean_absolute_difference_as_percent_of_the_mean_size": 137.3, "mean_absolute_difference_in_changes_between_members_as_percent_of_their_mean_size": null}, "HSE06 against r²SCAN+rVV10": {"on_each_member's_sign": {"agree": 0, "disagree": 2}, "on_each_pair's_order": {"agree": 0, "disagree": 0, "too_close_to_tell": 1}, "mean_difference": 0.317, "mean_absolute_difference_as_percent_of_the_mean_size": 135.8, "mean_absolute_difference_in_changes_between_members_as_percent_of_their_mean_size": null}}}]}